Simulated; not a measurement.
{"formula": "ScTe5", "space_group": "Cmcm", "property": "optical response and colour of a metal", "method": {"name": "r²SCAN+rVV10", "program": "dft", "known_error": "In our tests on 21 metals, its reflectance near 633 nm missed the measured one by 4 percentage points in the median, but by 19 to 28 in copper, TiN and AuAl₂, and in an earlier test by 38 in VN."}, "notes": ["The spectrum is that of independent particles, without local fields or spin–orbit coupling. The free electrons' damping isn't calculated, but taken as 0.1 eV. The transitions between bands are smeared by 0.1 eV, and their lifetimes, which would smooth peaks and dips, are left out.", "Local fields would change ε most for light polarised perpendicular to its layers.", "The lowest plasmon is taken as the first energy at which ε₁ rises through zero with an ε₂ under 2, or under 5 if that zero is sharp. The strongest peak of energy loss can lie far higher. Over 8 eV ε₁ often grazes zero, so the plasmon can be many eV wide, and another zero could have counted. Its energy hasn't been tested against measurement."], "structure": {"cell": {"a": 3.853, "b": 15.277, "c": 13.679}, "sites": [["Sc", "4c", 0, 0.1838, 0.25], ["Te", "4c", 0, 0.8321, 0.25], ["Te", "8f", 0, 0.29, 0.067], ["Te", "8f", 0, 0.4378, 0.6508]], "relaxed_in": "r²SCAN+rVV10", "starting_structure": "a calculated one from the Alexandria database"}, "values": {"unscreened_plasma_energy_of_free_electrons_eV": 3.75, "least_unscreened_plasma_energy_over_polarisations_eV": 0.39, "polarisation_of_plasmon_and_onset": "along a", "lowest_plasmon_eV": 17.32, "interband_onset_eV": null, "reflectance_percent": {"450 nm": 37, "550 nm": 47, "633 nm": 52, "650 nm": 52}, "permittivity_at_633_nm": {"ε1": -2.3, "ε2": 7.6}, "dip_in_reflectance": {"wavelength_nm": 400, "reflectance_percent": 31}, "interband_ε2": {"0.5 eV": 25, "0.75 eV": 16, "1 eV": 23, "1.25 eV": 28, "1.5 eV": 12, "2 eV": 7.1, "3 eV": 6.1, "5 eV": 6.1}, "plasmonic_quality_−ε1/ε2_at_633_nm": 0.3, "colour_CIELAB": {"L*": 74, "a*": 1, "b*": 11, "C*": 11}, "sunlight_absorbed_by_an_opaque_piece_percent": 49, "daylight_through_a_10_nm_film_percent": 46, "width_of_hyperbolic_range_eV": 1.14, "absorption_of_a_small_sphere_in_water_um2_per_um3": {"400 to 700 nm": 23, "700 to 1350 nm": 3.6}, "mean_interband_ε2_from_800_to_2500_nm": 21}, "ground_state": {"method": "r²SCAN+rVV10", "program": "dft", "energy_above_hull_meV_per_atom": 60, "magnetic_order": "none"}, "notes_on_the_results": {"notes": ["A reflectance is a flat surface's at normal incidence, and the colour is that of its mirror reflection in daylight. They and ε are means over polarisations. The film is free-standing, and the sunlight is AM1.5G. The sphere is far smaller than the wavelength, and a value for a range is a mean over photon energy. The dip is the lowest clear local minimum from 390 to 750 nm, and its place is only rough.", "The crystal is so anisotropic that the film is calculated from the whole tensor of ε, and not from its mean. The film's value is the daylight that passes through flat grains which are much wider than the wavelength, averaged over all their orientations, for unpolarised light that falls face on. A single crystal 10 nm thick would pass 32 to 59%, depending on its orientation. A film whose grains are far smaller than its thickness would pass 47%, by Bruggeman's effective medium. We haven't tested either model of the grains against a measured film, and grains of a size between them can give a value outside both.", "The free electrons' plasma energy is 3.75 eV (5.2 along a, 0.4 along b and 3.8 along c). The plasmon is given for light polarised along a, where the crystal conducts best. That polarisation's ε₁ first rises through zero at 3.04 eV, but with an ε₂ of 3.6 that is too damped to count as a plasmon. With such a loss a zero counts only if its width is under a fifth of its energy, and this one's width is 0.99 eV. The lowest zero that is sharp, or has little loss, is the plasmon at 17.32 eV.", "Up to 8 eV, the mean ε₂ of the transitions between bands has local peaks of 36 at 1.2 eV, 9.4 at 3.5 eV and 6.0 at 7.4 eV. For light polarised along a, the ε₂ of the transitions between bands is already over 1 at 0.3 eV, the lowest energy that is looked at, so no onset is given. A clear window, in which it stays under 1 just above the plasmon, is looked for only where the plasmon lies under 5 eV.", "At 633 nm, by axis, ε is −9.1 + 7.6i along a, 9.2 + 1.9i along b and −7.0 + 13i along c. Depending on the polarisation, it reflects 69% along a, 26% along b and 60% along c, a contrast of 43 points.", "Between 0.5 and 5 eV, a small sphere of it in water absorbs with its most prominent peak at 2.54 eV, where its cross-section for each volume is 32 μm² per μm³ and ε is −3.0 + 3.8i for the polarisation that absorbs most. By 5 eV that cross-section has risen further, to 72. The sphere's plasmon needs ε₁ near −3.5 and a small ε₂.", "From 1.28 eV to 2.42 eV the crystal is hyperbolic: ε₁ is negative for one polarisation and positive for another, and in both larger in size than ε₂. The loss matters least at 1.60 eV, where ε is −16 + 11i along a, 8.5 + 1.7i along b and −13 + 18i along c. Its lower end is set by the negative ε₁, and just beyond it ε is −25 + 26i along a. Its upper end is set by the negative ε₁, and just beyond it ε is −4.1 + 4.1i along a. The next widest such range is from 0.30 to 0.85 eV."]}, "run_times": {"this_property": ["r²SCAN+rVV10 single point with independent-particle optics (12 atoms, 180 k-points, 117 empty bands): 54 min on 16 vCPUs (AMD EPYC)."]}}